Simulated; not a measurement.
{"formula": "K2PdCl4", "space_group": "P4/mmm", "property": "Seebeck coefficient against doping and temperature", "of": {"carriers": "electrons"}, "method": {"name": "Boltzmann equation at a constant relaxation time, on HSE06's bands with spin–orbit coupling, as our own script fitted them to its levels and r²SCAN's", "program": "The DFT code and BoltzTraP2 26.3.1", "known_error": "In our only tests with gaps over 1 eV in r²SCAN, on three oxides and TiCoSb, whose gaps reach 2.2 eV, it fell short of all 14 measured coefficients, typically by a third."}, "notes": ["BoltzTraP2 interpolated the bands from 119 k-points that symmetry leaves distinct, and misses further points near the edges by about 1 meV.", "Each mass is that of one parabolic band with as many electrons and the same conductivity or Seebeck coefficient.", "While one sign of carrier conducts, the coefficient depends on how the relaxation time changes with energy, and not on its length. The second set of values has scattering in proportion to the density of states, which in doped crystals missed measurements by more, nearly always falling short, and sometimes had the wrong sign.", "The highest power factor is sought among the dopings of 10¹⁷ to 10²¹ per cm³ that give the coefficient the carriers' own sign, and leave the Fermi level within 0.5 eV of the gap.", "Doping only moves the Fermi level in the static crystal's bands, which is crude at 10²¹ per cm³. Phonon drag and polarons are left out, and whether the crystal can be so doped or so heated isn't calculated.", "The remaining notes are on the crystal's structure and ground state.", "In our tests on compounds of Rh, Ir, Pd, Pt or Au with oxygen or a halogen, the gap in r²SCAN+rVV10 was typically 30 to 50% narrower than HSE06's, which may itself be too wide."], "caution": "Some of these results are doubtful; see the notes after them.", "values": {"net_doping_per_cm3": [1e+18, 1e+19, 1e+20, 1e+21], "seebeck_coefficient_microvolt_per_K": {"300 K": [-546, -349, -168, -50], "600 K": [-643, -445, -253, -88], "900 K": [-692, -494, -298, -114]}, "seebeck_coefficient_with_scattering_by_density_of_states_microvolt_per_K": {"300 K": [-487, -292, -116, -32], "600 K": [-581, -384, -194, -56], "900 K": [-636, -438, -244, -77]}, "seebeck_coefficient_by_axis_microvolt_per_K": {"a": {"300 K": [-547, -350, -168, -51], "600 K": [-645, -447, -254, -89], "900 K": [-694, -496, -300, -116]}, "c": {"300 K": [-529, -332, -146, -3], "600 K": [-599, -401, -205, -27], "900 K": [-637, -439, -241, -53]}}, "conductivity_over_relaxation_time_1e18_per_ohm_m_s": {"300 K": [0.028, 0.28, 2.7, 22], "600 K": [0.025, 0.25, 2.5, 21], "900 K": [0.023, 0.23, 2.2, 19]}, "conductivity_over_relaxation_time_by_axis_1e18_per_ohm_m_s": {"a": {"300 K": [0.04, 0.4, 3.9, 33], "600 K": [0.036, 0.36, 3.6, 31], "900 K": [0.033, 0.33, 3.2, 28]}, "c": {"300 K": [0.0036, 0.036, 0.33, 1.3], "600 K": [0.0026, 0.026, 0.24, 1.1], "900 K": [0.0018, 0.018, 0.17, 0.94]}}, "fermi_level_above_the_conduction_band_bottom_eV": {"300 K": [-0.1, -0.04, 0.04, 0.2], "600 K": [-0.26, -0.14, -0.01, 0.19], "900 K": [-0.44, -0.26, -0.07, 0.17]}, "conductivity_mass_in_electron_masses": {"300 K": [1.0, 1.0, 1.0, 1.3], "600 K": [1.1, 1.1, 1.1, 1.3], "900 K": [1.2, 1.3, 1.3, 1.5]}, "seebeck_mass_in_electron_masses": {"300 K": [1.5, 1.5, 1.6, 1.7], "600 K": [1.6, 1.6, 1.6, 1.6], "900 K": [1.6, 1.6, 1.6, 1.4]}, "highest_power_factor_over_relaxation_time_1e10_W_per_m_K2_s": {"300 K": 8.0, "600 K": 21, "900 K": 29}, "doping_at_that_power_factor_per_cm3": {"300 K": 2e+20, "600 K": 4e+20, "900 K": 5e+20}, "seebeck_coefficient_at_that_power_factor_microvolt_per_K": {"300 K": -119, "600 K": -149, "900 K": -170}, "gap_of_these_bands_eV": 3.04}, "structure": {"cell": {"a": 7.002, "c": 4.008}, "sites": [["K", "2e", 0, 0.5, 0.5], ["Pd", "1a", 0, 0, 0], ["Cl", "4j", 0.2339, 0.2339, 0]], "relaxed_in": "r²SCAN+rVV10", "starting_structure": "a measured one from the Crystallography Open Database"}, "ground_state": {"method": "r²SCAN+rVV10", "program": "dft", "energy_above_hull_meV_per_atom": 0, "magnetic_order": "none"}, "notes_on_the_results": {"notes": ["The bands are r²SCAN's, corrected by a fit to HSE06's own levels at 41 k-points. Near the edges the fit misses a point that is left out of it by about 5 meV, on average.", "The bands have a gap of 3.04 eV, against a gap of 1.62 eV in r²SCAN with spin–orbit coupling.", "Within 0.3 eV of their bottom, the conduction bands have minima at M (one valley). Valleys with a barrier of under 15 meV between them count as one.", "The values without an axis are for grains of all orientations side by side. It can conduct under 5% as well along c as it does at best, so the coefficient there is of little use."]}, "run_times": {"this_property": ["r²SCAN single point, 2 runs (7 atoms): 5 s (48 k-points) and 7 s (192 k-points) on 4 vCPUs (AMD EPYC).", "r²SCAN single point with band energies, 3 runs (7 atoms, 48 k-points): from 7 s (bands at 17 k-points) to 10 s (bands at 54 k-points) on 4 vCPUs (AMD EPYC), summing to 24 s.", "r²SCAN+SOC single point with band energies, 2 runs (7 atoms, 48 k-points): 7 s (bands at 33 k-points) and 20 s (bands at 92 k-points) on 16 vCPUs (Intel Xeon).", "r²SCAN+SOC single point with band energies, 4 runs (7 atoms, 48 k-points): from 12 s (bands at 9 k-points) to 19 s (bands at 15 k-points) on 4 vCPUs (Intel Xeon), summing to 66 s.", "Gaussian-process model of a hybrid's correction to the bands, 3 runs: 1 s each on 4 vCPUs (AMD EPYC), summing to 3 s.", "HSE06+SOC single point with band energies, 2 runs (7 atoms, 45 k-points, light settings): 35 s (bands at 18 k-points) and 81 s (bands at 14 k-points) on 16 vCPUs.", "BoltzTraP2, band interpolation and Boltzmann transport (7 atoms, 8 bands, 119 irreducible k-points): 4 s on 4 vCPUs (AMD EPYC).", "BoltzTraP2, band interpolation and search for valleys (7 atoms, 8 bands, 119 irreducible k-points): 2 s on 4 vCPUs (AMD EPYC).", "Together these used 46 vCPU-minutes."]}}